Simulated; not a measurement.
{"formula": "Sc3Zr3IrTe2", "space_group": "P-62m", "property": "phonon-limited electrical resistivity", "method": {"name": "Harmonic phonons and their coupling to the electrons by linear response in PBEsol, with spin–orbit coupling, and then the Boltzmann equation, whose result our own script scales to the converged plasma energy", "program": "dft", "known_error": "In our tests on 16 heavy metals it gave 0.6 to 1.3 times the measured resistivities, and typically 0.85 times."}, "notes": ["The mesh of phonons stands for a supercell 15 Å wide. The electrons' smearing of 0.4 eV, with which the phonons were calculated, can hide a weak charge-density wave. For the sums over the Fermi surface, the phonons and their coupling were interpolated onto a much denser mesh.", "The resistivity that is given without an axis is the inverse of the conductivity's mean over directions, the mean free path is a mean too, and the plasma energy a root mean square.", "In our tests on 19 superconductors, which were without spin–orbit coupling, λ in PBEsol missed the value inferred from experiment by a factor of 1.4 on average.", "It's in PBEsol since we don't run r²SCAN's linear response with spin–orbit coupling."], "caution": "Some of these results are doubtful; see the notes after them.", "values": {"resistivity_300K_microohm_cm": 91, "resistivity_by_axis_300K_microohm_cm": {"a": 170, "c": 47}, "resistivity_rise_300K_percent_per_K": 0.35, "resistivity_77K_microohm_cm": 17, "resistivity_of_8nm_wire_along_best_of_three_axes_300K_microohm_cm": 52, "current_weighted_mean_free_path_300K_nm": 2.4, "drude_lifetime_300K_fs": 7.0, "electronic_thermal_conductivity_by_wiedemann_franz_300K_W_per_m_K": 8.1, "plasma_energy_eV": 2.8, "plasma_energy_by_axis_eV": {"a": 1.8, "c": 4.1}, "root_mean_square_fermi_speed_1e6_m_per_s": 0.29, "states_of_both_spins_at_fermi_level_per_eV_per_atom": 0.74, "electron_phonon_coupling_lambda": 0.48, "transport_electron_phonon_coupling": 0.62, "phonon_energy_below_which_half_of_the_transport_coupling_lies_meV": 13, "phonon_energy_below_which_half_of_the_resistivity_at_77K_lies_meV": 7.5}, "structure": {"cell": {"a": 7.872, "c": 3.707}, "sites": [["Sc", "3f", 0.3984, 0, 0], ["Zr", "3g", 0.7537, 0, 0.5], ["Ir", "1a", 0, 0, 0], ["Te", "2d", "1/3", "2/3", 0.5]], "relaxed_in": "r²SCAN", "starting_structure": "a calculated one from the Open Quantum Materials Database"}, "ground_state": {"method": "r²SCAN", "program": "dft", "energy_above_hull_meV_per_atom": 21, "magnetic_order": "none"}, "notes_on_the_results": {"notes": ["A separate calculation in r²SCAN, without spin–orbit coupling, found an imaginary harmonic phonon, of 2.8i meV. So the crystal may distort, or its softest phonons may depend much on the method or the meshes, and these values may be well off.", "The values aren't for the structure given, but for the one to which it relaxes again in PBEsol without spin–orbit coupling, where its volume is 3.5% smaller.", "In μΩ cm, the resistivity is 1207 times the transport coupling, λ_tr, over the square of the plasma energy in eV, times 0.97 for how fully 300 K excites the phonons, and times 0.96 for the rest: the current favours the states that scatter least, and the bands change within kT of the Fermi level. The rise with temperature and the value at 77 K are by Ziman's formula, which at 77 K lay 10 to 80% above the full Boltzmann equation in our tests.", "The mean free path is so short that a real crystal's resistivity would begin to saturate, below the value given. The wire is a square one along c, the best of three directions at right angles, whose walls scatter every electron diffusely. Wires in other directions may differ: in our two tests on cubic metals, they gave up to 7% more in NiAl, and about twice as much in ReO₃.", "The mean free path isn't scaled to the converged plasma energy, and its convergence with the mesh for the Fermi surface wasn't checked. With an eighth of the points on the mesh for the Fermi surface, the resistivity comes out 6% higher, and changes by up to 8% along single directions, and the wire's differs by 7%. That is usually mostly the coarser mesh's own error, and no error bar. The full mesh's density of states is within 3% of the converged one. The phonons' own mesh wasn't refined."]}, "run_times": {"this_property": ["PBEsol single point, 2 runs (9 atoms): 7 s (54 k-points) and 21 s (686 k-points) on 4 vCPUs (Intel Xeon).", "PBEsol relaxation (9 atoms, 250 k-points, 6 steps): 23 s on 4 vCPUs (Intel Xeon).", "PBEsol+SOC DFPT electron–phonon coupling with its ground state, Boltzmann resistivity and Eliashberg equations (9 atoms, 128 k-points, 16-point q-mesh, 3,456-point fine k- and q-mesh): 28 min on 60 vCPUs (Intel Xeon).", "Together these used 28 vCPU-hours."]}}